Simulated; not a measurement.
{"formula": "Ba2LaNbO6", "space_group": "C2/m", "property": "point defect", "of": {"defect": "La vacancy"}, "method": {"name": "r²SCAN supercell at one k-point, searched from several starting structures in PBEsol, corrected for its size, and set against HSE06's band edges", "program": "VASP 6.6.1, with our DFT code for the band edges and the permittivity, and pydefect 0.10.1 for the correction"}, "notes": ["Charges from +3 to −3 were calculated, in a supercell of 60 atoms whose images lie 10.5 Å apart. There, at one mean-value k-point, away from Γ, VASP relaxed 52 defect structures with PBEsol, and then, with r²SCAN, the best at each charge that the defect held. A relaxation stops, often at its first step in the second functional, once it is predicted to gain under 4 meV more in the first or 8 meV in the second, and that gain is counted. One that runs out of steps may have up to 50 meV left. The size correction (after Kumagai and Oba) uses a static permittivity of 35 to 61 by axis.", "Only the nearest neighbours are listed, so longer bonds may be left out.", "The remaining notes are on the crystal's structure and ground state.", "In a wide-gap oxide of Ti, V, Nb, Ta, Mo or W, the gap in r²SCAN is typically 0 to 15% below the measured edge of absorption, by our tests."], "caution": "Some of these results are doubtful; see the notes after them.", "values": {"stable_charges": null, "transition_levels": null, "formation_energy_with_fermi_level_at_valence_band_top_eV": null, "formation_energy_with_fermi_level_in_mid_gap_eV": null}, "structure": {"cell": {"a": 10.529, "b": 6.092, "c": 6.171, "beta": 125.13}, "sites": [["Ba", "4i", 0.2478, 0, 0.7407], ["La", "2a", 0, 0, 0], ["Nb", "2d", 0, 0.5, 0.5], ["O", "4i", 0.2738, 0, 0.2012], ["O", "8j", 0.0402, 0.2687, 0.3152]], "relaxed_in": "r²SCAN", "starting_structure": "a measured one from the Crystallography Open Database"}, "ground_state": {"method": "r²SCAN", "program": "our DFT code", "energy_above_hull_meV_per_atom": 0, "magnetic_order": "none"}, "notes_on_the_results": {"notes": ["The band edges are HSE06's, by our DFT code, 4.6 eV apart. Aligned by the mean electrostatic potential, HSE06's valence-band top lies 0.72 eV below r²SCAN's, and its conduction-band bottom 0.29 eV above r²SCAN's, whose gap is 3.58 eV with the supercell's settings. Unless it is said below, a deep level stays put while those edges move, so its depth changes by that edge's shift.", "The defect's levels aren't settled, since at a charge of +3, +2 and +1 the whole cell rearranged. Started from the same rearrangement, the perfect supercell gains nothing that matters in PBEsol, so the rearrangement is the defect's own, and reaches too far for this cell.", "The study goes on without counting those runs of the defect, so none of the numbers below is settled. As the Fermi level rises through the gap, the defect's charge goes from +1 to −3. (+1/−3) lies 1.47 eV above the valence-band top and 3.11 eV below the conduction-band bottom. It takes more than one electron at once (negative U), and there the charge 0 lies 0.01 eV higher, −1 lies 0.41 eV higher and −2 lies 0.42 eV higher with its hole self-trapped (and its self-interaction taken out).", "At a charge of −3, its 6 nearest O (at first 2.39 Å away) move about 0.1 Å outwards. At a charge of +1, one O atom nearby moves 1.8 Å towards the site, and then has 2 O at 1.48 Å.", "Formation energy, not settled: 0.86 eV with the Fermi level in mid-gap (1.85 eV at the valence-band top and −6.02 eV at the conduction-band bottom), under the conditions of growth that favour the defect most, with a chemical potential, counted from the element at 0 K, of −7.71 eV for La, in equilibrium with O₂ gas at 1000 K and 1 bar and solid Ba₄Nb₂O₉ from the Materials Project. Under the conditions that favour it least, it costs 6.05 eV more. Where the energy is below zero, the defect would form until it had moved the Fermi level.", "At a charge of +1 the defect can capture an electron from the conduction-band bottom, which frees 3.10 eV. Its luminescence isn't settled, since its levels aren't, so these numbers are only for information. The atoms then rearrange, by 16.0 amu^½ Å in mass-weighted distance, and give 3.57 eV to phonons, which is more than that, so it gives off no light. Of that relaxation, 0.28 eV is the correction for the cell's size, mostly for the ions' polarisation beyond it. The motion and its forces are only those within the cell. An atom moves by 1.5 Å or more, so that distance is too long if a like site lies nearer. By the forces that set off that motion, the phonons' mean energy is 20 meV, and so the Huang–Rhys factor is 176. The two states' parabolas cross 0.02 eV up, which is the classical barrier to capture without light. Any error in HSE06's gap passes into these energies. This capture is at the level (+1/0), 1.48 eV above the valence-band top and 3.10 eV below the conduction-band bottom. That isn't among the levels above, since the state at a charge of 0 misses being stable by 0.01 eV where it comes nearest. In that state, with one unpaired electron and 95% of the atoms' spin on two O, one O atom nearby moves 1.0 Å towards the site, and then has 1 O at 1.35 Å, while 3 other O atoms move 0.6 to 1.0 Å towards the site.", "At a charge of +3, +2, +1, 0 and −1 at least one starting structure didn't settle, or rearranged the whole cell, and is left out. At a charge of −1 or above, the vacancy's holes can bond the anions around it in many ways. So further starting structures brought those anions together, or moved one towards the empty site. The most promising new structures, if any, were also relaxed in r²SCAN, and count where it finds them clearly lower. A still lower one isn't ruled out.", "These further numbers aren't settled. States at a charge of +3, +2 and +1 aren't counted, since the whole cell rearranged. If they are counted, then by r²SCAN's own states, at +3, +2, +1, 0, −1, −2 and −3, without the trapped one, (+3/+2) lies 1.33 eV above the valence-band top, (+2/−3) lies 1.56 eV above the valence-band top and the uncounted state at a charge of +1 misses being stable by 0.20 eV."], "on_the_method": {"known_error": "This sort of defect wasn't checked systematically, but donors' levels deeper than 0.1 eV were 0.4 eV from measured ones on average, and anion vacancies' 0.6 eV; formation energies were 0.5 eV off for Schottky and Frenkel pairs, nearly all in halides, and a like calculation of neutral oxygen vacancies was 0.8 eV off."}}, "run_times": {"this_property": ["Our DFT code, r²SCAN single point (10 atoms, 60 k-points): 10 s on 4 vCPUs (Intel Xeon).", "Our DFT code, HSE06 single point with band energies (10 atoms, 3×3×3 k-mesh, bands at 6 k-points): 24 s on 16 vCPUs (AMD EPYC).", "Our DFT code, r²SCAN single point with band energies (10 atoms, 5×5×5 k-mesh, bands at 4 k-points): 19 s on 4 vCPUs (Intel Xeon).", "Our DFT code, r²SCAN DFPT Γ-point phonons, permittivity and Born charges with their ground state (10 atoms, 60 k-points, further k-points of its own for the field's response): 18 s on 16 vCPUs (AMD EPYC).", "pydefect, finite-size charge corrections, 68 runs: 1 to 6 s each on 4 vCPUs, summing to 2.4 min.", "Its runs, timed or not, include those on the perfect crystal, and any on an element, but not those behind its hull of competing phases."]}}